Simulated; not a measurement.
{"material": "amorphous Al₅₅Si₄₅ oxide", "family": "silicate, aluminate and oxynitride glasses", "design": {"Al": 55, "Mg": 0, "Sr": 0, "La": 0, "Y": 0, "Sc": 0, "Ta": 0, "Ti": 0, "nitrogen": 0}, "nominal_atomic_percent": {"Al": 20.18, "Si": 16.51, "O": 63.3}, "method": "A learned potential (a NEP fitted to r²SCAN) cooled 16 melts of about 400 atoms from 3650 K at 7 K/ps in LAMMPS. Anions were kept from pairing in the melts, and any percentage of N in the name is of the anions. The densities and neighbours are the potential's, at 300 K, over the 16 that stayed amorphous. The mean coordination counts the anions around a cation, which lie within 2.4 Å of Al and 2.1 Å of Si. The neighbours are counted in the same way. The rest are means over small cells, which the potential quenched faster. r²SCAN in the DFT code relaxed the atoms without spin, in a cell whose volume the potential had set, and HSE06 was run on the result. A gap lies between a cell's highest filled and lowest empty levels at Γ, so tail and defect states count. The formation energy is from the elements' crystals and O₂ and N₂ molecules, with no correction. The quench is many orders of magnitude faster than any real melt's, and the glass has no hydrogen or pores, so a deposited film may be denser or lighter. This composition may crystallise or unmix when it is really melted.", "check_against_measurements": {"summary": "This method's density was compared with 56 measurements on bulk silicate, aluminate and oxynitride glasses, of which 23 were new after the potential's last refit. It was 4% low on average and 11% low at worst, in the only glass with Ta, and a change between two glasses was off by 3.7% (root mean square). Only one glass had Ti, and every one with nitrogen also had Mg, Sr, Sc, Y or La. The number density is the same quantity over the known mean mass, so it has the same errors. No deposited film was compared, and nor was any gap, formation energy or coordination number.", "properties": {"density": {"bar": "met", "least_change_taken_as_resolved": "8%"}, "number density": {"bar": "met", "least_change_taken_as_resolved": "8%"}}}, "density_g_per_cm3": {"mean": 2.545, "standard_error": 0.015}, "atoms_per_nm3": {"mean": 75.82, "standard_error": 0.452}, "mean_coordination": {"mean": 4.186, "standard_error": 0.008}, "formation_energy_ev_per_atom": {"mean": -2.996, "standard_error": 0.004}, "r2scan_gap_ev": {"mean": 4.337, "standard_error": 0.056}, "hse06_gap_ev": {"mean": 5.444, "standard_error": 0.057}, "each_glass_density_g_per_cm3": [2.575, 2.481, 2.571, 2.444, 2.507, 2.626, 2.517, 2.567, 2.53, 2.426, 2.585, 2.634, 2.571, 2.547, 2.616, 2.517], "neighbours": {"Al": {"O": {"number": 4.33, "distance_angstrom": 1.815}}, "Si": {"O": {"number": 4.01, "distance_angstrom": 1.631}}}, "small_cells": {"asked": 6, "relaxed": 6, "with_hse06": 6, "whose_relaxation_ended_early": 0, "with_crystalline_order": 0}, "run_times": ["a learned potential's quench at 7 K/ps in LAMMPS, 4 melts to a run, 4 runs (398 to 403 atoms): 3,744 to 4,692 s each on 4 vCPUs (AMD EPYC).", "a learned potential's quench of 6 small cells in LAMMPS (79 atoms): 255 s on 4 vCPUs (AMD EPYC).", "r²SCAN relaxation, 6 runs (79 atoms): 12 to 84 s each on 16 vCPUs (AMD EPYC, Intel Xeon).", "r²SCAN single point, 6 runs (79 atoms): 5 to 10 s each on 16 vCPUs (AMD EPYC, Intel Xeon).", "HSE06 single point, 6 runs (79 atoms): 17 to 39 s each on 16 vCPUs (AMD EPYC, Intel Xeon)."]}